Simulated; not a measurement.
{"formula": "WGa4", "space_group": "Im-3m", "property": "optical response and colour of a metal", "method": {"name": "r²SCAN", "program": "dft", "known_error": "In our tests on 21 metals, its reflectance near 633 nm missed the measured one by 4 percentage points in the median, but by 19 to 28 in copper, TiN and AuAl₂, and in an earlier test by 38 in VN."}, "notes": ["The spectrum is that of independent particles, without local fields or spin–orbit coupling. The free electrons' damping isn't calculated, but taken as 0.1 eV. The transitions between bands are smeared by 0.1 eV, and their lifetimes, which would smooth peaks and dips, are left out.", "A reflectance is a flat surface's at normal incidence, and the colour is that of its mirror reflection in daylight. They and ε are means over polarisations. The film is free-standing and has that mean ε, and the sunlight is AM1.5G. The sphere is far smaller than the wavelength, and a value for a range is a mean over photon energy."], "caution": "Some of these results are doubtful; see the notes after them.", "structure": {"cell": {"a": 5.844}, "sites": [["W", "2a", 0, 0, 0], ["Ga", "8c", 0.25, 0.25, 0.25]], "relaxed_in": "r²SCAN", "starting_structure": "a calculated one from the Alexandria database"}, "values": {"unscreened_plasma_energy_of_free_electrons_eV": null, "lowest_plasmon_eV": null, "interband_onset_eV": null, "reflectance_percent": {"450 nm": 50, "550 nm": 44, "633 nm": 41, "650 nm": 41}, "permittivity_at_633_nm": {"ε1": 16, "ε2": 11}, "interband_ε2": {"0.5 eV": 14, "0.75 eV": 11, "1 eV": 11, "1.25 eV": 10, "1.5 eV": 10, "2 eV": 11, "3 eV": 12, "5 eV": 12}, "colour_CIELAB": {"L*": 73, "a*": -3, "b*": -5, "C*": 6}, "sunlight_absorbed_by_an_opaque_piece_percent": 58, "daylight_through_a_10_nm_film_percent": 27, "absorption_of_a_small_sphere_in_water_um2_per_um3": {"400 to 700 nm": 9.2, "700 to 1350 nm": 3.3}, "mean_interband_ε2_from_800_to_2500_nm": 11}, "ground_state": {"method": "r²SCAN", "program": "dft", "energy_above_hull_meV_per_atom": 0, "magnetic_order": "none"}, "notes_on_the_results": {"notes": ["In this method it is a semimetal, whose few free carriers depend on how the Fermi level is smeared. Their plasma energy comes out about 1.2 eV, which is too rough to count as a value, and the plasmon gets none either.", "Up to 8 eV, the mean ε₂ of the transitions between bands has local peaks of 24 at 2.6 eV, 20 at 4.2 eV and 19 at 5.4 eV. It is already over 1 at 0.3 eV, the lowest energy that is looked at, so no onset is given.", "Between 0.5 and 5 eV, a small sphere of it in water absorbs with its most prominent peak at 4.92 eV, where its cross-section for each volume is 42 μm² per μm³ and ε is −0.35 + 12i. The sphere's plasmon needs ε₁ near −3.5 and a small ε₂."]}, "run_times": {"this_property": ["r²SCAN single point with independent-particle optics (5 atoms, 9×9×9 k-mesh, 69 bands, k·p interpolation between the k-points): 28 s on 4 vCPUs (AMD EPYC)."]}}